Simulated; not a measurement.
{"material": "amorphous Ta₅₅Hf₄₅ oxide", "nominal_atomic_percent": {"Hf": 13.74, "O": 69.47, "Ta": 16.79}, "how_its_cells_were_made": "The learned potential PET-MAD-S 1.6 cooled 6 melts of about 99 atoms (starting temperature 4400 to 4500 K) at 97 to 99 K/ps, with its pressure corrected to DFT's, to 45% of their starting temperature, and then to 300 K in a few ps. VASP, in r²SCAN+rVV10 without spin, then relaxed each glass's atoms and volume at 0 K. Springs kept the hot anions from pairing. So fast a quench leaves more disorder than a real glass has, and the composition may really crystallise or unmix.", "cell": "Number 6 of 6. One cell's values scatter about the glass's.", "atoms_in_the_cell": {"Hf": 14, "O": 68, "Ta": 16}, "structure": {"method": "A learned potential's quench, last relaxed in r²SCAN+rVV10 by our DFT code.", "cubic_cell_side_angstrom": 10.944, "positions_angstrom": {"Hf": [[6.9, 4.6, 1.16], [4.33, 3.69, 5.61], [0.85, 0.24, 0.81], [10.8, 8.51, 9.5], [5.54, 5.18, 8.82], [8.42, 7.1, 6.9], [7.49, 7.76, 10.0], [4.54, 2.08, 2.4], [2.09, 8.1, 2.18], [1.85, 9.73, 7.34], [8.16, 10.04, 5.4], [7.16, 3.24, 4.05], [3.89, 5.47, 0.75], [5.62, 9.86, 7.42]], "O": [[8.62, 10.55, 3.34], [1.45, 10.8, 5.66], [9.26, 8.17, 0.1], [0.19, 0.38, 2.7], [10.34, 1.88, 0.41], [6.99, 0.39, 6.77], [0.92, 8.03, 3.88], [6.98, 8.09, 2.94], [2.12, 9.85, 1.31], [4.88, 0.43, 8.73], [7.65, 4.96, 3.01], [0.41, 6.47, 9.41], [9.09, 2.16, 8.65], [7.11, 8.74, 6.63], [6.6, 9.47, 9.14], [6.28, 3.33, 8.1], [0.05, 9.4, 7.74], [3.7, 3.74, 1.83], [4.36, 9.67, 10.48], [2.59, 6.02, 2.45], [5.74, 4.65, 4.58], [5.47, 5.9, 2.05], [4.17, 10.25, 5.95], [8.99, 8.05, 8.61], [2.0, 1.77, 0.05], [6.37, 10.03, 4.36], [8.0, 3.33, 10.94], [3.53, 5.92, 9.47], [3.08, 5.25, 4.99], [4.67, 5.21, 7.02], [3.24, 0.63, 3.57], [5.42, 4.45, 10.72], [4.38, 8.12, 7.79], [0.56, 3.67, 9.32], [8.9, 2.43, 3.29], [3.71, 8.71, 3.36], [3.3, 7.46, 0.61], [7.12, 1.03, 9.42], [3.07, 3.01, 4.06], [5.42, 10.88, 2.33], [6.34, 2.84, 2.15], [5.55, 7.04, 10.07], [10.73, 10.26, 10.46], [1.08, 3.34, 2.19], [9.5, 0.54, 5.62], [4.97, 7.15, 4.99], [0.45, 5.3, 4.08], [3.37, 3.24, 8.96], [10.19, 6.35, 6.33], [7.66, 6.39, 5.16], [2.06, 8.57, 9.17], [2.25, 0.42, 8.53], [9.36, 8.48, 5.29], [7.22, 6.21, 8.34], [7.9, 2.94, 5.93], [0.55, 2.32, 4.74], [6.75, 9.19, 0.59], [5.43, 2.15, 4.44], [2.02, 4.77, 0.07], [0.54, 7.43, 1.02], [7.59, 0.51, 0.82], [4.69, 1.32, 0.2], [2.14, 5.7, 7.29], [9.46, 6.93, 2.93], [3.18, 2.16, 6.43], [10.27, 4.81, 0.75], [7.95, 6.14, 0.36], [2.32, 8.11, 6.14]], "Ta": [[3.82, 8.04, 9.8], [9.79, 6.63, 1.13], [0.6, 3.48, 0.32], [10.49, 7.01, 4.56], [1.99, 4.54, 3.37], [7.1, 9.91, 2.37], [8.6, 1.71, 10.52], [6.35, 6.44, 3.84], [4.46, 10.16, 4.09], [3.38, 1.53, 9.53], [1.67, 5.19, 9.01], [3.51, 6.73, 6.26], [7.55, 2.09, 7.55], [5.97, 10.83, 10.52], [10.07, 1.23, 3.97], [2.18, 1.43, 5.08]]}}, "density": {"method": "The volume that VASP's r²SCAN+rVV10 gave after the learned potential's quench.", "known_error": "It was 4% from the measured density (root mean square) in 45 oxide glasses and dense films.", "g_per_cm3": 8.21}, "thermal_conductivity": {"method": "Calculated by the harmonic theory of Allen and Feldman, in r²SCAN+rVV10 without spin, by our plane-wave PAW DFT code. That relaxed the cell's atoms again at its volume, to 0.003 eV/Å, and found its force constants by perturbation theory, at 500 eV and Γ. They were interpolated to 4×4×4 wavevectors, with the long-ranged forces of the Born charges. A mode's diffusivity sums its couplings to the others by the heat flux, and we gave that sum's delta function a Gaussian's standard deviation of 1.1 meV, which is four spacings of the lower half of the modes. The modes have Bose–Einstein statistics, and the structure is frozen at every temperature. Anharmonicity, the long free paths of sound waves, any electrons' heat and a film's interfaces are left out.", "known_error": "It usually reads low, and it failed its check on films. For about 55 bulk oxide glasses at room temperature, it gave a median 0.8 of the measured value, and 0.65 to 1.1 for eight in ten. About a quarter of those were measured as diffusivities, which we multiplied by our own heat capacities. For 19 oxide and nitride films the median was 0.8 too, but that range was 0.5 to 1.6, and it predicted the changes between one laboratory's films no better than assuming none. In–Zn and In–Ga–Zn oxides read 0.45 to 0.75, and no oxide of Hf or Zr could be checked. Other temperatures are nearly unchecked, and the cold values can be much lower still, as Si₃N₄'s was at 100 K.", "at_300_k_w_per_m_k": 0.703, "along_x_y_and_z_at_300_k_w_per_m_k": [0.67, 0.708, 0.732], "by_temperature_w_per_m_k": {"100 K": 0.359, "150 K": 0.483, "200 K": 0.578, "250 K": 0.649, "300 K": 0.703, "400 K": 0.774, "500 K": 0.816, "600 K": 0.842}}, "dielectric_response": {"method": "Perturbation theory in r²SCAN+rVV10 by our DFT code, on a shifted 2×2×2 mesh, with the ions' part from the harmonic modes at Γ. One soft mode can dominate that part in a cell.", "known_error": "These weren't themselves checked against measurements. In 356 oxide cells both constants were a median 2% above those of a method in VASP, whose static constant erred by about 25% against measured oxides. That one was 1.6 to 1.8 times too high for five of nine films with much La or Zr, and only 0.4 to 0.6 of the four highest measured constants, those of Nb₂O₅, SrTa₂O₆, LaLuO₃ and a bismuth borate.", "electronic_dielectric_constant": 4.21, "static_dielectric_constant": 19.3, "mean_born_charges_e": {"Hf": 5.2, "O": -2.44, "Ta": 5.82}}, "run_times": ["r²SCAN+rVV10 relaxation, perturbation theory with a field and Allen–Feldman sums in our DFT code (98 atoms): 719 s on 16 vCPUs (AMD EPYC)."]}